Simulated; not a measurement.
{"formula": "ThNiSiH", "space_group": "P3m1", "property": "plasma frequency and Fermi velocity", "method": {"name": "r²SCAN", "program": "The DFT code and BoltzTraP2 26.3.1", "known_error": "In our tests on 28 metals, its plasma frequencies missed the measured ones by 13% in the median and were mostly too high, most of all in the magnets Fe and FeSn, at 1.7 and 2.6 times the measured."}, "notes": ["BoltzTraP2 interpolated the bands from 382 irreducible k-points. The sums over the Fermi surface are at 300 K, without spin–orbit coupling. The plasma frequency is Drude's, unscreened. All electrons are taken to have one mean free path λ, which isn't calculated. Correlations that make electrons heavier are left out."], "values": {"plasma_frequency_eV": 3.71, "rms_fermi_velocity_1e5_m_per_s": 4.4, "resistivity_times_mean_free_path_1e-16_ohm_m2": 17.2, "lowest_plasma_frequency_eV": 3.14, "highest_plasma_frequency_eV": 4.65, "resistivity_times_mean_free_path_along_best_axis_1e-16_ohm_m2": 11.2, "resistivity_times_mean_free_path_along_worst_axis_1e-16_ohm_m2": 23.6}, "structure": {"cell": {"a": 4.113, "c": 4.112}, "sites": [["Th", "1a", 0, 0, 0], ["Ni", "1b", "1/3", "2/3", 0.4711], ["Si", "1c", "2/3", "1/3", 0.5124], ["H", "1b", "1/3", "2/3", 0.0798]], "relaxed_in": "r²SCAN", "starting_structure": "a calculated one from the Alexandria database"}, "ground_state": {"method": "r²SCAN", "program": "dft", "energy_above_hull_meV_per_atom": 0, "magnetic_order": "none"}, "notes_on_the_results": {"notes": ["The plasma frequency is 3.14 eV in the ab plane and 4.65 along c, with a root mean square of 3.71. On their own k-mesh, these sums have 0.41 states per eV and atom at the Fermi level.", "The resistivity times λ is 23.6 × 10⁻¹⁶ Ω m² in the ab plane and 11.2 along c, with a harmonic mean of 17.2."]}, "run_times": {"this_property": ["r²SCAN single point with band energies, 3 runs (4 atoms, 900 k-points): from 15 s (bands at 146 k-points) to 20 s (bands at 320 k-points) on 4 vCPUs (Intel Xeon), summing to 50 s.", "BoltzTraP2, band interpolation and Boltzmann transport, 2 runs (4 atoms, 3 bands): 5 s (146 irreducible k-points) and 5 s (382 irreducible k-points) on 4 vCPUs (Intel Xeon).", "Together these used 4.0 vCPU-minutes."]}}